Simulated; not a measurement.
{"formula": "ZrTaAs", "space_group": "Pnma", "property": "relaxed structure and formation energy", "method": {"name": "r²SCAN", "program": "dft", "known_error": "On compounds other than oxides and halides in our tests, it missed measured formation enthalpies by 0.06 eV per atom and volumes by 1.6% on average. Its competing phases and elements may have used any of our builds. Put on one zero, their energies agreed within 0.13 meV per atom in nine of ten, but about one magnetic run in fifty ended in another state."}, "notes": ["A learned potential took the relaxation's first steps, and DFT finished it. No distortion of lower symmetry was looked for, except any that an order of spins or orbitals brings, so the crystal may be unstable against one.", "The values with spin–orbit coupling rest on a further run, with no atom moved. All the others leave it out.", "The hull is built from a list of measured and predicted phases of these elements, in the same method. Most of those were relaxed by a learned potential and then loosely by DFT, which in a few left the potential's cell as it was.", "In our tests the cohesive energies of 22 transition metals missed by 0.4 eV per atom on average, and a compound carries its elements' errors in proportion.", "The states at the Fermi level are averaged over about 0.1 eV.", "The formation energy is relative to ω-Zr (lower in r²SCAN than its usual form), bcc Ta and black As (not its usual form).", "Our list of phases has no other structure of this formula, so none was compared."], "values": {"formation_energy_eV_per_atom": -0.893, "energy_above_hull_meV_per_atom": 0, "cohesive_energy_eV_per_atom": 6.4, "band_gap_eV": 0.0, "states_at_fermi_level_per_eV_per_atom": 0.45, "unenhanced_sommerfeld_coefficient_mJ_per_K2_per_mol_of_atoms": 1.05, "density_g_per_cm3": 10.59, "volume_Å3_per_atom": 18.14, "magnetic_order": "none", "formation_energy_with_spin_orbit_eV_per_atom": -0.897, "band_gap_with_spin_orbit_eV": 0.0, "states_at_fermi_level_with_spin_orbit_per_eV_per_atom": 0.42, "dimensions_of_bonding": 3, "is_polar": false, "nearest_neighbours_Å": {"Ta–As": 2.62, "Zr–As": 2.77}, "neighbours": {"Zr": "5 As (2 at 2.77, 2 at 2.82 and 1 at 3.05 Å), 6 Ta at 3.06 to 3.45 Å and 6 Zr (2 at 3.43, 2 at 3.63 and 2 at 3.79 Å)", "Ta": "4 As (2 at 2.62, 1 at 2.67 and 1 at 2.77 Å), 4 Ta (2 at 2.82 and 2 at 3.63 Å) and 6 Zr at 3.06 to 3.45 Å", "As": "4 Ta (2 at 2.62, 1 at 2.67 and 1 at 2.77 Å) and 5 Zr (2 at 2.77, 2 at 2.82 and 1 at 3.05 Å)"}, "lowest_mixture_of_other_formulas": [{"formula": "ZrAs", "space_group": "P6_3/mmc", "share_of_atoms": 0.667, "formation_energy_eV_per_atom": -1.332, "structure_is_from": "the Materials Project"}, {"formula": "Ta", "space_group": "P-42_1m", "share_of_atoms": 0.333, "formation_energy_eV_per_atom": -0.01, "lies_below_the_elements_reference": true, "structure_is_from": "the Materials Project"}], "energy_above_that_mixture_meV_per_atom": -3}, "structure": {"cell": {"a": 7.041, "b": 3.631, "c": 8.513}, "sites": [["Zr", "4c", 0.0412, 0.25, 0.1677], ["Ta", "4c", 0.1351, 0.25, 0.5594], ["As", "4c", 0.2553, 0.25, 0.8569]], "relaxed_in": "r²SCAN", "before_relaxation": {"source": "a calculated one from the Open Quantum Materials Database", "space_group": "Pnma", "cell": {"a": 7.085, "b": 3.635, "c": 8.545}, "sites": [["Zr", "4c", 0.0402, 0.25, 0.1672], ["Ta", "4c", 0.1344, 0.25, 0.5596], ["As", "4c", 0.2553, 0.25, 0.8569]]}}, "notes_on_the_results": {"notes": ["Through its 5 As, Zr shares edges with 6 Zr and 6 Ta, and corners with 8 Zr (Zr–As–Zr 138 to 140°) and 8 Ta. Through its 4 As, Ta shares edges with 6 Zr and 2 Ta, and corners with 8 Zr and 8 Ta (Ta–As–Ta 88 to 136°).", "The relaxed crystal is itself among the listed phases, one from OQMD.", "No lower state came from starting with parallel spins."]}, "run_times": {"relaxation_and_ground_state": ["The learned potential PET-MAD, first guess at the structure, which DFT may not use (12 atoms): 15 s on 4 vCPUs (AMD EPYC).", "r²SCAN single point, 5 runs (12 atoms): from 14 s (168 k-points, light settings) to 31 s (400 k-points) on 4 vCPUs (AMD EPYC), summing to 1.9 min.", "r²SCAN relaxation (12 atoms, 168 k-points, 6 steps): 14 s on 16 vCPUs (AMD EPYC).", "r²SCAN single point with band energies (12 atoms, 192 k-points, bands at 200 k-points): 8 s on 16 vCPUs (AMD EPYC).", "r²SCAN single point with density of states (12 atoms, 108 k-points, 864-point k-mesh for the density of states): 13 s on 16 vCPUs (AMD EPYC).", "r²SCAN+SOC single point with density of states (12 atoms, 108 k-points, 864-point k-mesh for the density of states): 35 s on 16 vCPUs (AMD EPYC).", "Together these used 27 vCPU-minutes."]}}